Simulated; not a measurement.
{"material": "amorphous Ta₆₁Co₂₂Al₉Si₈", "nominal_atomic_percent": {"Al": 9.0, "Co": 22.0, "Si": 8.0, "Ta": 61.0}, "how_its_cells_were_made": "The learned potential PET-OMat-S 1.0 cooled 6 melts of about 100 atoms (starting temperature 2800 to 3300 K) at 31 to 37 K/ps, with its pressure corrected to DFT's, to 45% of their starting temperature, and then to 300 K in a few ps. VASP, in r²SCAN at one k-point, with collinear spin from a ferromagnetic start, then relaxed each glass's atoms and volume at 0 K. So fast a quench leaves more disorder than a real glass has, and the composition may really crystallise or unmix.", "cell": "Number 3 of 6. One cell's values scatter about the glass's.", "atoms_in_the_cell": {"Al": 9, "Co": 22, "Si": 8, "Ta": 61}, "structure": {"method": "A learned potential's quench, relaxed in r²SCAN by VASP.", "cubic_cell_side_angstrom": 11.653, "positions_angstrom": {"Al": [[7.54, 0.62, 8.6], [7.11, 3.79, 7.92], [9.32, 3.34, 0.29], [10.97, 4.32, 6.88], [4.32, 7.74, 1.82], [5.16, 3.99, 0.4], [0.89, 11.35, 6.99], [5.46, 10.06, 6.14], [7.76, 6.0, 9.26]], "Co": [[4.41, 9.09, 4.05], [3.19, 10.69, 6.48], [3.01, 4.24, 8.3], [8.07, 8.34, 9.64], [11.33, 1.94, 8.06], [0.65, 4.12, 4.77], [7.12, 10.06, 8.01], [7.45, 4.83, 11.39], [6.55, 10.07, 3.96], [11.48, 2.12, 0.13], [0.81, 5.34, 8.64], [8.61, 10.74, 10.09], [3.67, 0.43, 2.25], [2.82, 9.69, 1.96], [6.05, 5.58, 1.91], [1.29, 9.02, 5.85], [11.2, 9.06, 7.61], [3.81, 2.77, 10.39], [9.28, 1.25, 1.71], [2.49, 1.23, 5.92], [3.63, 5.43, 1.65], [9.38, 6.55, 10.96]], "Si": [[2.47, 4.71, 3.48], [7.71, 0.13, 0.46], [3.25, 6.51, 8.6], [5.11, 0.92, 9.69], [4.8, 3.05, 8.26], [1.54, 3.07, 7.01], [11.14, 0.24, 3.22], [1.21, 7.49, 7.64]], "Ta": [[9.64, 1.32, 10.18], [8.47, 5.73, 6.58], [10.47, 9.25, 9.97], [9.19, 7.54, 4.07], [1.71, 7.01, 1.25], [10.37, 10.96, 0.67], [3.65, 8.11, 6.5], [0.57, 0.25, 10.14], [1.31, 0.32, 1.45], [5.45, 0.94, 7.03], [5.86, 7.86, 8.44], [2.22, 7.73, 3.88], [4.69, 3.11, 2.97], [11.57, 5.92, 3.07], [3.28, 11.33, 11.11], [10.95, 3.05, 2.44], [5.25, 1.32, 0.63], [6.56, 7.77, 5.53], [9.77, 4.06, 9.38], [6.8, 0.75, 2.99], [0.07, 9.27, 2.9], [3.72, 8.33, 10.7], [10.62, 7.81, 0.98], [7.43, 3.27, 2.17], [2.41, 2.98, 0.92], [7.04, 2.62, 10.41], [6.31, 7.07, 11.46], [1.11, 9.56, 0.09], [11.53, 4.99, 0.13], [9.1, 1.49, 4.22], [9.95, 11.31, 7.75], [2.12, 5.61, 6.13], [6.99, 5.34, 4.17], [4.38, 10.31, 8.56], [10.3, 6.66, 8.53], [5.47, 10.16, 1.56], [2.8, 5.19, 10.85], [8.84, 10.28, 2.92], [11.5, 1.74, 5.44], [1.87, 10.87, 4.24], [4.46, 6.25, 4.22], [1.79, 9.68, 8.93], [2.79, 1.11, 8.45], [0.85, 7.23, 10.24], [3.82, 3.39, 5.62], [5.29, 5.14, 9.63], [11.2, 6.96, 5.7], [6.9, 7.81, 2.67], [9.59, 4.34, 4.48], [6.19, 10.18, 10.5], [2.06, 2.1, 3.63], [7.78, 11.34, 5.8], [4.5, 0.52, 4.54], [8.92, 5.63, 1.78], [8.19, 9.01, 0.4], [6.68, 2.75, 5.22], [10.65, 10.24, 5.27], [8.84, 8.64, 7.02], [9.04, 2.29, 6.97], [1.05, 3.11, 9.8], [5.2, 5.56, 6.87]]}}, "density": {"method": "The volume that VASP's r²SCAN gave after the learned potential's quench.", "known_error": "Against 31 measured amorphous metals it was 3% high on average, and its root-mean-square error in a change was 9%.", "g_per_cm3": 13.4}}